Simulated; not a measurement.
{"material": "amorphous Ta₆₂Hf₂₀Ba₁₈ oxide", "family": "amorphous high-κ oxides", "design": {"base": "Ta", "second": "Ba", "second_percent": 18, "third": "Hf", "third_percent": 20, "fourth": null, "fourth_percent": 0, "nitrogen": 0}, "nominal_atomic_percent": {"Ba": 5.75, "Hf": 6.39, "O": 68.05, "Ta": 19.81}, "method": "One cell of this glass, which learned potentials quenched from the melt and DFT then relaxed. One cell's values scatter about the glass's. Springs kept the hot anions from pairing. So fast a quench leaves more disorder than a real glass has, and the composition may really crystallise or unmix. VASP then calculated the cells in r²SCAN+rVV10 at one k-point, without spin. A cell counts as relaxed if no force is over 0.15 eV/Å. A learned potential proposes how the ions follow a strain or a field, and directions in which it slides are pinned. That can leave one cell's modulus a fifth too high. The moduli are Voigt's averages, an upper bound. Neighbours are counted within 1.32 times the cation's usual distance to its three nearest anions, and their means are over the cations. The mean bond length averages each kind of bond's median. The formation energy is from the elements' crystals and molecules, whose runs had their own cutoff and k-meshes, with no correction. The electrons' responses are plain r²SCAN's. The spectrum is of independent electrons on a finer mesh, with the empty bands raised by HSE06's shift. Tauc's line is fitted where α is 30,000 to 200,000 per cm, and no gap is given where it ends well below the cells' lowest transitions. The index is at 633 nm, from ε∞ in a finite field, with that spectrum's dispersion.", "check_against_measurements": {"summary": "Against measurements on dense films and bulk glasses of oxides and oxynitrides, this method's mean error, and its root-mean-square error in a change, were: density 1% low and 5% (45 cases); Young's modulus 18% low and 21% (29 cases); index 1% high and 3% (34 cases); dielectric constant κ 3% low and 37% (76 cases); Tauc gap 13% low and 23% (31 cases, and 1 with no value). Over amorphous materials of all sorts, they were 1% high and 2% for 50 bond lengths, and 1% high and 13% for 53 coordination numbers. No formation energy or thermal conductivity was compared.", "properties": {"density": {"bar": "met", "least_change_taken_as_resolved": "12%"}, "Young's modulus": {"bar": "missed, with an error in a change of 21% (23% among films), against a bar of 11% and 64% for predicting no change", "least_change_taken_as_resolved": "26%"}, "refractive index": {"bar": "missed, with an error in a change of 4.1% among films, against a bar of 3.5% and 19% for predicting no change", "least_change_taken_as_resolved": "7%"}, "dielectric constant κ": {"bar": "missed, with an error in a change of 37% (45% among films), against a bar of 15% and 90% for predicting no change", "least_change_taken_as_resolved": "57%"}, "Tauc gap": {"bar": "missed, with an error in a change of 23%, against a bar of 9% and 39% for predicting no change", "least_change_taken_as_resolved": "26%"}, "mean bond length": {"bar": "missed, with an error in a change of 2.7% among films, against a bar of 2% and 22% for predicting no change", "least_change_taken_as_resolved": "4%"}, "mean coordination number": {"bar": "missed, with an error in a change of 13% (15% among films), against a bar of 10% and 69% for predicting no change", "least_change_taken_as_resolved": "17%"}}}, "atoms_in_the_cell": {"Ba": 6, "Hf": 6, "O": 68, "Ta": 20}, "density_g_per_cm3": 7.278, "youngs_modulus_gpa": 79.833, "mean_coordination": 6.062, "mean_bond_length_angstrom": 2.187, "formation_energy_ev_per_atom": -3.254, "static_dielectric_constant": 15.77, "refractive_index": 1.99, "tauc_gap_ev": 4.782, "bulk_modulus_gpa": 70.205, "shear_modulus_gpa": 30.459, "electronic_dielectric_constant": 3.825, "hse06_gap_between_levels_at_gamma_ev": 4.598, "failures": [], "structure_from_the_learned_potential": {"cubic_cell_side_angstrom": 11.467, "positions_angstrom": {"Ba": [[7.532, 5.295, 4.729], [5.205, 11.046, 4.152], [9.493, 4.678, 0.967], [4.815, 7.882, 1.442], [3.679, 0.126, 8.181], [0.04, 6.75, 6.618]], "Hf": [[2.44, 4.415, 7.543], [11.097, 0.037, 7.977], [9.81, 1.413, 4.803], [3.634, 6.851, 9.42], [3.821, 3.498, 10.482], [0.489, 10.346, 2.636]], "O": [[3.341, 1.277, 5.154], [8.562, 2.261, 6.202], [7.902, 8.608, 7.461], [4.0, 4.906, 9.003], [0.508, 4.016, 2.0], [10.984, 1.93, 8.444], [3.337, 10.545, 10.724], [0.575, 4.954, 10.82], [4.573, 10.452, 1.786], [7.89, 9.949, 4.757], [11.367, 5.576, 4.163], [4.315, 1.652, 10.327], [5.243, 1.736, 1.578], [5.2, 7.834, 10.348], [7.275, 6.437, 9.118], [3.832, 4.713, 5.764], [11.112, 9.009, 10.559], [6.199, 3.736, 6.344], [3.444, 2.688, 7.277], [11.274, 0.584, 1.515], [7.474, 3.778, 8.567], [6.048, 11.265, 11.084], [0.524, 4.784, 8.214], [2.553, 0.963, 1.02], [2.44, 4.096, 3.648], [9.613, 7.081, 2.766], [9.085, 5.394, 6.82], [2.209, 8.245, 9.695], [0.215, 2.413, 11.189], [2.062, 3.203, 9.344], [7.141, 8.365, 2.624], [5.002, 6.978, 4.871], [10.614, 9.172, 7.579], [7.271, 4.065, 2.374], [2.133, 10.77, 3.715], [2.577, 3.562, 0.671], [5.277, 4.161, 0.263], [6.185, 10.076, 8.776], [0.972, 11.008, 9.399], [0.103, 6.637, 1.089], [9.576, 8.151, 5.135], [2.437, 7.039, 5.012], [8.632, 0.854, 3.256], [3.091, 6.134, 11.298], [9.66, 11.335, 6.402], [11.175, 11.42, 4.222], [9.781, 9.962, 2.311], [9.379, 10.772, 9.068], [1.232, 4.337, 5.88], [1.233, 11.343, 6.67], [9.846, 6.916, 9.039], [4.756, 5.369, 2.716], [10.132, 3.223, 3.943], [8.516, 11.146, 0.126], [0.239, 2.059, 5.532], [5.698, 1.322, 6.536], [7.995, 8.902, 10.151], [0.349, 8.609, 3.65], [2.691, 6.624, 7.55], [5.08, 2.981, 3.907], [7.36, 1.082, 8.83], [3.911, 9.477, 6.063], [9.78, 4.233, 9.758], [1.244, 1.949, 3.303], [1.415, 9.547, 1.038], [5.038, 7.555, 7.813], [2.137, 6.436, 2.531], [9.054, 2.273, 0.833]], "Ta": [[8.766, 8.737, 3.296], [1.184, 2.172, 1.321], [1.621, 9.729, 10.642], [9.32, 0.656, 1.495], [0.553, 3.639, 4.263], [4.415, 0.323, 0.504], [6.469, 8.176, 8.972], [8.697, 5.288, 8.588], [1.62, 5.35, 0.767], [0.162, 6.936, 2.937], [3.873, 7.672, 6.178], [4.586, 2.821, 5.738], [7.5, 11.016, 9.934], [7.179, 2.356, 7.373], [8.972, 9.525, 6.263], [1.549, 0.621, 4.95], [5.557, 3.608, 2.05], [0.113, 3.423, 9.49], [9.809, 8.771, 9.347], [3.382, 5.605, 4.033]]}}, "structure_relaxed_by_dft": {"cubic_cell_side_angstrom": 11.463, "positions_angstrom": {"Ba": [[8.102, 4.786, 4.641], [5.258, 10.983, 4.219], [9.442, 4.744, 0.835], [4.761, 7.957, 1.465], [3.683, 0.157, 8.167], [0.081, 6.784, 6.656]], "Hf": [[2.458, 4.416, 7.541], [11.109, 0.034, 7.993], [9.83, 1.332, 4.817], [3.629, 6.868, 9.428], [3.779, 3.477, 10.472], [0.522, 10.296, 2.638]], "O": [[3.354, 1.288, 5.145], [8.559, 2.276, 6.141], [7.934, 8.572, 7.522], [3.953, 4.919, 9.034], [0.475, 3.989, 2.015], [10.968, 1.932, 8.414], [3.357, 10.553, 10.743], [0.537, 4.92, 10.833], [4.586, 10.517, 1.828], [7.896, 9.945, 4.806], [11.269, 5.525, 4.206], [4.328, 1.65, 10.298], [5.218, 1.819, 1.53], [5.188, 7.832, 10.363], [7.275, 6.424, 9.189], [3.807, 4.742, 5.766], [11.123, 9.029, 10.58], [6.222, 3.734, 6.283], [3.504, 2.711, 7.28], [11.305, 0.544, 1.522], [7.458, 3.796, 8.505], [6.065, 11.29, 11.096], [0.549, 4.796, 8.236], [2.562, 1.004, 0.992], [2.421, 4.067, 3.682], [9.495, 7.057, 2.804], [9.19, 5.416, 6.857], [2.225, 8.306, 9.622], [0.216, 2.387, 11.167], [2.055, 3.147, 9.31], [7.091, 8.553, 2.579], [4.901, 6.994, 4.764], [10.632, 9.167, 7.608], [7.243, 4.149, 2.242], [2.16, 10.724, 3.715], [2.553, 3.596, 0.681], [5.243, 4.221, 0.184], [6.175, 10.066, 8.774], [0.975, 11.061, 9.436], [0.027, 6.605, 1.107], [9.61, 8.172, 5.148], [2.382, 7.021, 5.036], [8.629, 0.807, 3.279], [3.004, 6.222, 11.3], [9.684, 11.331, 6.409], [11.199, 11.367, 4.224], [9.786, 9.941, 2.311], [9.374, 10.759, 9.052], [1.215, 4.312, 5.901], [1.242, 11.333, 6.679], [9.845, 6.905, 9.106], [4.616, 5.412, 2.587], [10.104, 3.165, 3.958], [8.551, 11.201, 0.095], [0.248, 2.028, 5.524], [5.709, 1.319, 6.479], [7.981, 8.914, 10.183], [0.337, 8.562, 3.636], [2.696, 6.616, 7.555], [5.067, 3.078, 3.857], [7.358, 1.08, 8.798], [3.887, 9.456, 6.082], [9.755, 4.193, 9.738], [1.244, 1.914, 3.312], [1.467, 9.511, 1.042], [5.057, 7.53, 7.799], [2.023, 6.387, 2.577], [9.159, 2.305, 0.95]], "Ta": [[8.713, 8.779, 3.319], [1.157, 2.167, 1.327], [1.637, 9.745, 10.635], [9.35, 0.638, 1.516], [0.556, 3.617, 4.277], [4.422, 0.358, 0.513], [6.467, 8.156, 8.984], [8.697, 5.288, 8.596], [1.59, 5.362, 0.784], [0.024, 6.893, 2.956], [3.862, 7.645, 6.173], [4.593, 2.867, 5.693], [7.491, 11.016, 9.922], [7.169, 2.344, 7.335], [9.004, 9.499, 6.313], [1.575, 0.594, 4.944], [5.509, 3.701, 1.984], [0.119, 3.409, 9.482], [9.798, 8.77, 9.379], [3.339, 5.635, 4.013]]}}, "run_times": ["melt and quench on the learned potential PET-MAD-S 1.6 (with VASP's single points, to correct its pressure), 6 runs (100 to 103 atoms): 8,567 to 13,854 s each on 4 vCPUs (AMD EPYC).", "r²SCAN+rVV10 relaxation in VASP, 6 runs (100 to 103 atoms): 1,043 to 2,296 s each on 16 vCPUs (AMD EPYC, Intel Xeon).", "r²SCAN response to a field in VASP, 4 runs (100 to 103 atoms): 2,799 to 5,391 s each on 16 vCPUs (AMD EPYC).", "r²SCAN+rVV10 force constants in VASP, 4 runs (100 to 103 atoms): 835 to 1,564 s each on 16 vCPUs (AMD EPYC).", "r²SCAN+rVV10 elastic constants in VASP, 4 runs (100 to 103 atoms): 1,218 to 2,255 s each on 16 vCPUs (AMD EPYC).", "HSE06 levels in VASP, 4 runs (100 to 103 atoms): 410 to 593 s each on 16 vCPUs (AMD EPYC, Intel Xeon).", "r²SCAN optical spectrum in VASP, 4 runs (100 to 103 atoms): 755 to 1,106 s each on 16 vCPUs (AMD EPYC).", "r²SCAN response to a field in VASP (again, by damped steps, as the Born charges had missed their sum rule) (103 atoms): 8,530 s on 16 vCPUs (AMD EPYC).", "r²SCAN+rVV10 elastic constants in VASP, with no result, 2 runs: 1,332 to 1,913 s each on 16 vCPUs (AMD EPYC, Intel Xeon)."]}